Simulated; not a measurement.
{"formula": "Rb2MgVF6", "space_group": "Fm-3m", "property": "relaxed structure and formation energy", "method": {"name": "r²SCAN+U (U = 1 eV on V)", "program": "dft", "known_error": "On oxides and halides with a U in our tests, it missed measured formation enthalpies by 0.03 eV per atom and volumes by 1% on average. Its competing phases and elements may have used any of our builds. Put on one zero, their energies agreed within 0.13 meV per atom in nine of ten, but about one magnetic run in fifty ended in another state."}, "notes": ["A learned potential took the relaxation's first steps, and DFT finished it. No distortion of lower symmetry was looked for, except any that an order of spins or orbitals brings, so the crystal may be unstable against one.", "The hull is built from a list of measured and predicted phases of these elements, in the same method. Most of those were relaxed by a learned potential and then loosely by DFT, which in a few left the potential's cell as it was.", "The energies of the metals with a U, and of O₂, F₂ and Cl₂, each have a shift that is fitted to measured formation enthalpies.", "In our tests on fluorides of Cr and Co, the method favoured the metal's higher valence by about 0.2 eV per metal atom, which bears on the energy above the hull.", "The formation energy is relative to bcc Rb, hcp Mg, V's fitted energy and F₂'s fitted energy.", "Our list of phases has no other structure of this formula, so none was compared.", "In our tests on five chlorides and bromides, the gap in r²SCAN with a U was up to 1.5 eV too narrow. We have tested no fluoride, whose gap may be several eV too narrow.", "r²SCAN+U can choose the wrong magnetic order, or give one to a crystal that really has none."], "caution": "Some of these results are doubtful; see the notes after them.", "values": {"formation_energy_eV_per_atom": -3.317, "energy_above_hull_meV_per_atom": 0, "band_gap_eV": 3.44, "gap_is_direct": false, "least_direct_gap_eV": 3.58, "density_g_per_cm3": 4.28, "volume_Å3_per_atom": 13.97, "magnetic_order": "ferromagnetic", "kind_of_order_is_decided_in_this_method": false, "net_moment_μB_per_formula_unit": 3.0, "dimensions_of_bonding": 3, "is_polar": false, "nearest_neighbours_Å": {"Mg–F": 2.01, "V–F": 2.11, "Rb–F": 2.91}, "neighbours": {"Rb": "12 F at 2.91 Å [RbF₁₂ cuboctahedron]", "Mg": "6 F at 2.01 Å [MgF₆ octahedron]", "V": "6 F at 2.11 Å [VF₆ octahedron]", "F": "1 Mg at 2.01 Å, 1 V at 2.11 Å and 4 Rb at 2.91 Å"}, "shortest_distances_of_other_pairs_Å": {"Rb–Mg": 3.57, "Rb–V": 3.57}, "lowest_mixture_of_other_formulas": [{"formula": "Rb3Mg2VF9", "space_group": "P-3m1", "share_of_atoms": 0.5, "formation_energy_eV_per_atom": -3.396, "structure_is_from": "Alexandria"}, {"formula": "Rb3MgV2F9", "space_group": "P-3m1", "share_of_atoms": 0.5, "formation_energy_eV_per_atom": -3.236, "structure_is_from": "Alexandria"}], "energy_above_that_mixture_meV_per_atom": -1}, "structure": {"cell": {"a": 8.237}, "sites": [["Rb", "8c", 0.25, 0.25, 0.25], ["Mg", "4a", 0, 0, 0], ["V", "4b", 0.5, 0.5, 0.5], ["F", "24e", 0.2442, 0, 0]], "relaxed_in": "r²SCAN+U (U = 1 eV on V)", "before_relaxation": {"source": "a calculated one from the Alexandria database", "space_group": "Fm-3m", "cell": {"a": 8.384}, "sites": [["Rb", "8c", 0.25, 0.25, 0.25], ["Mg", "4a", 0, 0, 0], ["V", "4b", 0.5, 0.5, 0.5], ["F", "24e", 0.2438, 0, 0]]}}, "notes_on_the_results": {"notes": ["Another state ties with parallel spins, which are shown by convention.", "The lowest orders that were compared lie within 1 meV per magnetic atom of each other, so in this method the crystal would order only below about 10 K, if at all, unless other pairs of spins couple more strongly.", "Through its 6 F, Mg shares corners with 6 V. Through its 6 F, V shares corners with 6 Mg. That count leaves out Rb.", "The relaxed crystal is itself among the listed phases, one from Alexandria.", "The magnetic order is undecided, since the lowest states are too close to rank with confidence.", "The gap depends on the order: in r²SCAN+U and on the same k-points, another state, with opposed spins and no net moment, has a gap that is 0.14 eV wider.", "Occupations of the d shells' natural orbitals, out of 1 for each spin, with U = 1 eV on V: V, majority 1.00 × 3, 0.11 × 2 and minority 0.09 × 2, 0.03 × 3.", "The band gap is indirect, from X to Γ. Both edges of the gap belong to the majority spin. The least direct gap within one spin lies at Γ."]}, "run_times": {"relaxation_and_ground_state": ["The learned potential PET-OMat, first guess at the structure, which DFT may not use (10 atoms): 8 s on 4 vCPUs (Intel Xeon).", "r²SCAN+U single point, 6 runs (spin-polarised): from 9 s (10 atoms, 4×4×4 k-mesh, light settings) to 17 s (10 atoms, 7×7×7 k-mesh) on 4 vCPUs (Intel Xeon), summing to 86 s.", "r²SCAN+U single point (20 atoms, 216 k-points, spin-polarised): 6 s on 16 vCPUs (AMD EPYC).", "r²SCAN+U relaxation (10 atoms, 4×4×4 k-mesh, spin-polarised, 5 steps): 19 s on 4 vCPUs (Intel Xeon).", "r²SCAN+U single point (10 atoms, 4×4×4 k-mesh, light settings): 7 s on 4 vCPUs (Intel Xeon).", "r²SCAN+U single point with band energies, 2 runs (10 atoms, 432 k-points, spin-polarised): 22 s (bands at 12 k-points) and 26 s (bands at 32 k-points) on 4 vCPUs (Intel Xeon).", "Together these used 13 vCPU-minutes."]}}